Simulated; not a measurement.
{"formula": "LaMn2Si3", "space_group": "Cmcm", "property": "electric field gradients and quadrupole couplings", "method": {"name": "r²SCAN", "program": "dft", "known_error": "In our tests on 74 crystals, none a known magnet or with a U, 83 quadrupole couplings lay typically 10% from the measured ones, but small ones can be far off, and in four salts with nearly degenerate d orbitals Fe's Mössbauer splittings were mostly 1.6 to 3 times too large."}, "notes": ["The gradients are for atoms at rest. Vzz is the tensor's principal value of largest size. A coupling is the size of eQVzz/h, for the isotope's tabulated quadrupole moment Q (Stone, IAEA, INDC(NDS)-0833, 2021). A site's number counts its element's sites in the structure's order.", "The gradients are those of the magnetic state, whose order, uneven filling of the orbitals or slight distortion can give a site a gradient or an asymmetry that the structure's symmetry forbids. Where it makes a site's atoms differ, the largest is given. An NQR line leaves out the hyperfine field of that order, which would split it.", "The remaining notes are on the crystal's structure and ground state.", "r²SCAN can give a metal moments that are too large, or that the real one lacks, and can choose the wrong order."], "caution": "Some of these results are doubtful; see the notes after them.", "structure": {"cell": {"a": 9.935, "b": 7.624, "c": 5.121}, "sites": [["La", "4c", 0, 0.1674, 0.25], ["Mn", "8e", 0.3038, 0, 0], ["Si", "4c", 0, 0.5797, 0.25], ["Si", "8g", 0.1949, 0.7761, 0.25]], "relaxed_in": "r²SCAN", "starting_structure": "a calculated one from the Alexandria database"}, "values": {"sites": {"La": {"Vzz_1e21_V_per_m2": -10.3, "asymmetry": 0.59, "isotope": "139La", "quadrupole_coupling_size_MHz": 51.3, "highest_NQR_line_MHz": 10.6}, "Mn": {"Vzz_1e21_V_per_m2": -4.26, "asymmetry": 0.45, "Vzz_axis": "towards a neighbouring Mn", "isotope": "55Mn", "quadrupole_coupling_size_MHz": 34.0, "highest_NQR_line_MHz": 9.82}, "Si1": {"Vzz_1e21_V_per_m2": -2.94, "asymmetry": 0.46}, "Si2": {"Vzz_1e21_V_per_m2": -4.28, "asymmetry": 0.04}}}, "ground_state": {"method": "r²SCAN", "program": "dft", "energy_above_hull_meV_per_atom": 65, "magnetic_order": "antiferromagnetic"}, "notes_on_the_results": {"notes": ["By Löwdin's projections, Mn's d orbitals hold 6.00 electrons, and dxy + dx²−y² − (dxz + dyz)/2 − dz² is 0.00, with z along the axis of Vzz. These counts move charge from anions to cations, so they compare only between sites with like neighbours, and to about 0.03 electron. A positive imbalance makes Vzz more positive, but uneven p orbitals, which aren't counted, often outweigh it.", "At La, Si1 and Si2, a coarser mesh of k-points may change the gradient by up to a quarter, or by 0.04 × 10²¹ V/m² where it is small."]}, "run_times": {"this_property": ["r²SCAN single point with electric field gradients, 2 runs (24 atoms, spin-polarised): 61 s (240 k-points) and 1.7 min (500 k-points) on 16 vCPUs (AMD EPYC).", "r²SCAN single point (24 atoms, 240 k-points, spin-polarised): 76 s on 16 vCPUs (AMD EPYC).", "Together these used 63 vCPU-minutes."]}}